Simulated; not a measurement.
{"formula": "ZnGa2SiAs4", "space_group": "I-42m", "property": "point defect", "of": {"defect": "Si on Ga's site"}, "method": {"name": "r²SCAN supercell at one k-point, searched from several starting structures in PBEsol, corrected for its size, and set against HSE06's band edges", "program": "VASP 6.6.1, with our DFT code for the band edges and the permittivity, and pydefect 0.10.1 for the correction", "known_error": "This sort of defect wasn't checked systematically, but donors' levels deeper than 0.1 eV were 0.4 eV from measured ones on average, and anion vacancies' 0.6 eV; formation energies were 0.5 eV off for Schottky and Frenkel pairs, nearly all in halides, and a like calculation of neutral oxygen vacancies was 0.8 eV off."}, "notes": ["Only the nearest neighbours are listed, so longer bonds may be left out.", "The remaining notes are on the crystal's structure and ground state.", "The gap in r²SCAN is typically 20 to 30% too narrow, by our tests."], "caution": "Some of these results are doubtful; see the notes after them.", "structure": {"cell": {"a": 5.637, "c": 11.126}, "sites": [["Zn", "2a", 0, 0, 0], ["Ga", "4d", 0, 0.5, 0.25], ["Si", "2b", 0, 0, 0.5], ["As", "8i", 0.2435, 0.2435, 0.3781]], "relaxed_in": "r²SCAN", "starting_structure": "a calculated one from the Alexandria database"}, "values": {"host_band_gap_eV": 1.68, "stable_charges": [1, 0], "transition_levels": [{"charges": "+1/0", "above_valence_band_eV": 1.67, "below_conduction_band_eV": 0.01, "kind": "shallow donor"}], "formation_energy_with_fermi_level_at_valence_band_top_eV": {"+1": -0.33, "0": 1.34, "-1": 3.17}, "formation_energy_with_fermi_level_in_mid_gap_eV": 0.51, "growth_for_these_energies": {"favours_the_defect": "most", "chemical_potentials_from_elements_at_0_K_eV": {"Si": 0.0, "Ga": -0.66}, "in_equilibrium_with": ["solid ZnSiAs₂ from the Materials Project", "solid SiAs (structure by analogy)"]}, "opposite_growth": {"chemical_potentials_from_elements_at_0_K_eV": {"Si": -0.45, "Ga": -0.68}, "in_equilibrium_with": ["solid GaAs from the Materials Project", "solid Zn₃As₂ from the Materials Project", "solid ZnAs₂ from the Materials Project"], "adds_to_formation_energy_eV": 0.42}}, "ground_state": {"method": "r²SCAN", "program": "our DFT code", "energy_above_hull_meV_per_atom": 1, "magnetic_order": "none"}, "notes_on_the_results": {"notes": ["Charges from +1 to −3 were calculated, in a supercell of 48 atoms whose images lie 10.5 Å apart. There, at one mean-value k-point, away from Γ, VASP relaxed 19 defect structures with PBEsol, and then, with r²SCAN, the best at each charge that the defect held. A relaxation stops, often at its first step in the second functional, once it is predicted to gain under 4 meV more in the first or 8 meV in the second, and that gain is counted. One that runs out of steps may have up to 50 meV left. The size correction (after Kumagai and Oba) uses a static permittivity of 13.1.", "Aligned by the mean electrostatic potential, HSE06's valence-band top lies 0.19 eV below r²SCAN's, and its conduction-band bottom 0.22 eV above r²SCAN's, whose gap is 1.27 eV with the supercell's settings. Unless it is said below, a deep level stays put while those edges move, so its depth changes by that edge's shift.", "The level (+1/0) is shallow: no deeper state of its electron was found by a search that began in PBEsol, and a hydrogen-like model with a calculated band mass of 0.1 free-electron masses binds it by under 0.01 eV. No negative state was found to be stable in the gap (though the crossing (+1/−1) lies only 0.07 eV inside the conduction band).", "At a charge of +1, it has 4 As at 2.39 Å, where Ga had 4 As at 2.45 Å.", "At a charge of −1 it or the atoms near it can rearrange, but the best such structure that was found misses being stable by 0.16 eV where it comes nearest: it has 3 As at 2.41 Å and 1 Zn at 2.92 Å, where Ga had 4 As at 2.45 Å (of which 1 As is now 3.64 Å away), and lies 1.4 Å off the site.", "With the Fermi level at the valence-band top, the formation energy is 5.67 eV at a charge of −2 and 7.63 eV at −3. By these runs those charges are never stable, and in a larger cell the defect may not keep them.", "With the Fermi level less than 0.33 eV above the valence-band top its energy is below zero, so it would form until it had pushed the Fermi level back."]}, "run_times": {"this_property": ["Our DFT code, r²SCAN single point (8 atoms, 75 k-points): 11 s on 4 vCPUs (AMD EPYC).", "Our DFT code, HSE06 single point with band energies (8 atoms, 5×5×5 k-mesh, bands at 3 k-points): 82 s on 16 vCPUs (AMD EPYC).", "Our DFT code, r²SCAN single point with band energies (8 atoms, 5×5×5 k-mesh, bands at 4 k-points): 11 s on 4 vCPUs (AMD EPYC).", "Our DFT code, r²SCAN DFPT Γ-point phonons, permittivity and Born charges with their ground state (8 atoms, 147 k-points, 8×8×8 k-mesh for the density and further k-points of its own for the field's response): 42 s on 16 vCPUs (AMD EPYC).", "pydefect, finite-size charge corrections, 24 runs: 2 to 12 s each on 4 vCPUs (AMD EPYC), summing to 98 s.", "Its runs, timed or not, include those on the perfect crystal, and any on an element, but not those behind its hull of competing phases."]}}